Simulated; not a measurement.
{"formula": "Cs2CoF6", "space_group": "Fm-3m", "property": "relaxed structure and formation energy", "method": {"name": "r²SCAN+U (U = 2.3 eV on Co)", "program": "dft", "known_error": "On oxides and halides with a U in our tests, it missed measured formation enthalpies by 0.03 eV per atom and volumes by 1% on average. Its competing phases and elements may have used one too. Put on one zero, their energies agreed within 0.13 meV per atom in nine of ten, but about one magnetic run in fifty ended in another state."}, "notes": ["A learned potential took the relaxation's first steps, and DFT finished it. No distortion of lower symmetry was looked for, except any that an order of spins or orbitals brings, so the crystal may be unstable against one.", "The hull is built from a list of measured and predicted phases of these elements, in the same method. Most of those were relaxed by a learned potential and then loosely by DFT, which in a few left the potential's cell as it was.", "The energies of the metals with a U, and of O₂, F₂ and Cl₂, each have a shift that is fitted to measured formation enthalpies.", "In our tests on fluorides of Cr and Co, the method favoured the metal's higher valence by about 0.2 eV per metal atom, which bears on the energy above the hull.", "The formation energy is relative to bcc Cs, Co's fitted energy and F₂'s fitted energy.", "In our tests on five chlorides and bromides, the gap in r²SCAN with a U was up to 1.5 eV too narrow. We have tested no fluoride, whose gap may be several eV too narrow.", "r²SCAN+U can choose the wrong magnetic order, or give one to a crystal that really has none."], "caution": "Some of these results are doubtful; see the notes after them.", "structure": {"cell": {"a": 8.906}, "sites": [["Cs", "8c", 0.25, 0.25, 0.25], ["Co", "4a", 0, 0, 0], ["F", "24e", 0.2012, 0, 0]], "relaxed_in": "r²SCAN+U (U = 2.3 eV on Co)", "before_relaxation": {"source": "a measured one from the Crystallography Open Database", "space_group": "Fm-3m", "cell": {"a": 8.914}, "sites": [["Cs", "8c", 0.25, 0.25, 0.25], ["Co", "4a", 0, 0, 0], ["F", "24e", 0.195, 0, 0]]}}, "values": {"formation_energy_eV_per_atom": -2.515, "energy_above_hull_meV_per_atom": 0, "band_gap_eV": 2.26, "gap_is_direct": false, "least_direct_gap_eV": 2.31, "density_g_per_cm3": 4.13, "volume_Å3_per_atom": 19.62, "magnetic_order": "ferromagnetic", "kind_of_order_is_decided_in_this_method": false, "net_moment_μB_per_formula_unit": 1.0, "dimensions_of_bonding": 3, "is_polar": false, "nearest_neighbours_Å": {"Co–F": 1.79, "Cs–F": 3.18}, "neighbours": {"Cs": "12 F at 3.18 Å [distorted CsF₁₂ cuboctahedron]", "Co": "6 F at 1.79 Å [CoF₆ octahedron]", "F": "1 Co at 1.79 Å and 4 Cs at 3.18 Å"}, "shortest_distances_of_other_pairs_Å": {"Cs–Co": 3.86}, "lowest_mixture_of_other_formulas": [{"formula": "Cs3CoF7", "space_group": "P4/mbm", "share_of_atoms": 0.611, "formation_energy_eV_per_atom": -2.582, "structure_is_by_analogy": true}, {"formula": "CsCoF5", "space_group": "Pmc2_1", "share_of_atoms": 0.389, "formation_energy_eV_per_atom": -2.232, "structure_is_by_analogy": true}], "energy_above_that_mixture_meV_per_atom": -69}, "measured": ["Measured at an unlisted temperature: a = 8.914 Å (Quail and Rivett, Canadian Journal of Chemistry 50, 2447, 1972; COD 1532033). The relaxed volume is 0.3% smaller. In the measured cell, the relaxed fractional coordinates put every atom within 0.06 Å of its measured place.", "Measured: volume 19.68 Å³/atom (diffraction)."], "notes_on_the_results": {"notes": ["Another state ties with parallel spins, which are shown by convention.", "The lowest orders that were compared lie within 1 meV per magnetic atom of each other, so in this method the crystal would order only below about 10 K, if at all, unless other pairs of spins couple more strongly.", "Another structure of this formula, one built by analogy with a form of Cs₂RhF₆, in space group P-3m1, lies 13 meV per atom above the crystal.", "The magnetic order is undecided, since the lowest states are too close to rank with confidence.", "The gap depends on the order: in r²SCAN+U and on the same k-points, another state, with opposed spins and no net moment, has a gap that is 0.06 eV wider.", "Occupations of the d shells' natural orbitals, out of 1 for each spin, with U = 2.3 eV on Co: Co, majority 1.00 × 3, 0.45 × 2 and minority 1.00 × 2, 0.37 × 2, 0.19.", "The electrons with a U may settle in several states, and this is the lowest that a search found in this cell. The orbitals with a U have less symmetry than the starting structure, and the atoms were free to follow.", "The band gap is indirect, from Γ to L. Both edges of the gap belong to the minority spin. The least direct gap within one spin lies at Γ."]}, "run_times": {"relaxation_and_ground_state": ["r²SCAN+U single point, 14 runs (spin-polarised): from 6 s (9 atoms, 3×3×3 k-mesh, light settings) to 14 s (18 atoms, 32 k-points, light settings) on 4 vCPUs (AMD EPYC), summing to 2.1 min.", "r²SCAN+U single point, 2 runs (18 atoms, 64 k-points, spin-polarised, light settings): 8 to 11 s each on 16 vCPUs (AMD EPYC).", "r²SCAN+U relaxation, 4 runs (9 atoms, 4×4×4 k-mesh, spin-polarised): from 10 s (4 steps) to 19 s (7 steps) on 4 vCPUs (AMD EPYC), summing to 60 s.", "r²SCAN+U relaxation, 2 runs (spin-polarised, 2 steps): 7 s (9 atoms, 6×6×6 k-mesh) and 18 s (18 atoms, 108 k-points) on 16 vCPUs (AMD EPYC).", "r²SCAN+U single point, 2 runs (9 atoms, 4×4×4 k-mesh): 6 s (light settings) and 10 s (spin-polarised) on 4 vCPUs (AMD EPYC).", "r²SCAN+U search for the lowest filling of the orbitals, 3 runs (9 atoms, 16 k-points, spin-polarised, light settings): 6 to 33 s each on 4 vCPUs (AMD EPYC), summing to 60 s.", "r²SCAN+U single point with band energies (9 atoms, 6×6×6 k-mesh, bands at 60 k-points, spin-polarised): 9 s on 16 vCPUs (AMD EPYC).", "r²SCAN+U single point with band energies (9 atoms, 6×6×6 k-mesh, bands at 17 k-points, spin-polarised): 11 s on 4 vCPUs (AMD EPYC).", "Together these used 33 vCPU-minutes."]}}